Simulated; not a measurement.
{"formula": "Ba2YGaTe5", "space_group": "Cmc2_1", "property": "the gap, split-off energies, and Rashba and valley splittings of an insulator", "method": {"name": "a study of the band edges with spin–orbit coupling, starting from the crystal as relaxed in r²SCAN+rVV10", "program": "dft", "settings": {"functional": "r2SCAN"}, "run_in": "r²SCAN with spin–orbit coupling", "as_run": ["The DFT code calculated the crystal again in r²SCAN with spin–orbit coupling, self-consistently and with no atom moved."], "in_general": "The DFT code finds the band edges self-consistently with spin–orbit coupling, on the ground state's structure. A Rashba or other linear coefficient is half the slope at which the spins' branches part, from where time reversal joins them. In r²SCAN, split-off energies lie typically 5% under the measurements in Carrier and Wei (arXiv:cond-mat/0403409). One giant Rashba splitting matches Sakano's photoemission (arXiv:1205.3005). The gaps are too narrow. The DFT code gives the levels and spins. Our own scripts take their differences and slopes, and take the crystal field out of a split-off energy by Hopfield's model."}, "notes": ["The DFT code calculated the crystal again in r²SCAN with spin–orbit coupling, self-consistently and with no atom moved."], "caution": "Some of these results are doubtful; see the notes after them.", "structure": {"cell": {"a": 4.467, "b": 20.16, "c": 14.149}, "sites": [["Ba", "4a", 0, 0.1215, 0], ["Ba", "4a", 0, 0.1268, 0.3612], ["Y", "4a", 0, 0.204, 0.6625], ["Ga", "4a", 0, 0.4405, 0.2609], ["Te", "4a", 0, 0.0439, 0.653], ["Te", "4a", 0, 0.2969, 0.0175], ["Te", "4a", 0, 0.3126, 0.3168], ["Te", "4a", 0, 0.3518, 0.6795], ["Te", "4a", 0, 0.4984, 0.9207]], "relaxed_in": "r²SCAN+rVV10", "starting_structure": "a measured one from the Crystallography Open Database"}, "values": {"band_gap_with_spin–orbit_coupling_in_r²SCAN_in_eV": 0.49, "split-off_energy_of_the_valence_edge_in_r²SCAN_in_eV": null, "spin_splitting_at_the_valence_edge_in_r²SCAN_in_meV": 3, "linear_coefficient_of_the_valence_edge's_spin_splitting_in_r²SCAN_in_eV_Å": 0.17, "share_of_Rashba's_pattern_in_the_valence_edge's_spins_in_r²SCAN_in_%": 100, "share_of_the_valence_edge's_spins_on_one_axis_in_r²SCAN_in_%": 55, "overall_share_of_the_valence_edge's_spins_on_one_axis_in_r²SCAN_in_%": 53, "split-off_energy_of_the_conduction_edge_in_r²SCAN_in_eV": null, "spin_splitting_at_the_conduction_edge_in_r²SCAN_in_meV": 13, "linear_coefficient_of_the_conduction_edge's_spin_splitting_in_r²SCAN_in_eV_Å": 0.65, "share_of_Rashba's_pattern_in_the_conduction_edge's_spins_in_r²SCAN_in_%": 81, "share_of_the_conduction_edge's_spins_on_one_axis_in_r²SCAN_in_%": 89, "overall_share_of_the_conduction_edge's_spins_on_one_axis_in_r²SCAN_in_%": 89, "valley_splitting_of_the_valence_edge_in_r²SCAN_in_meV": 0}, "notes_on_the_results": {"notes": ["Band gap with the coupling: 0.49 eV, direct, at a point near k = (0.01, 0, 0), against 0.72 eV without it. Here k is in the reciprocal axes of the conventional cell.", "Without the coupling, the valence edge at Γ has three levels within 144 meV. With it, the second pair of levels there lies 104 meV lower than the first, and the third 438 meV lower. The closest fit to one threefold level has a split-off energy of 372 meV. That doesn't count as a value, since without the coupling another level lies only 227 meV beyond them, and may be among those pairs.", "Without the coupling, the conduction edge isn't a threefold level that lies clear of the other bands, so it gets no split-off energy.", "Spins at the valence edge: the band's two branches lie 3.4 meV apart. The edge lies 0.010 Å⁻¹ from Γ, where time reversal makes them meet, and under 1 meV higher than the band there. Near Γ they part by 2αk, with a linear coefficient α of 0.17 eV Å across [0 0 1] and next to nothing along it. The spins circle round the point at right angles to k, in Rashba's pattern. Their component along any one axis makes up at most 55% of their squared length, with each direction of k weighted by its splitting squared. Rashba's pattern makes up 100% of the spins' squared length, with the same weights.", "Spins at the conduction edge: the band's two branches lie 13 meV apart. The edge lies 0.010 Å⁻¹ from Γ, where time reversal makes them meet, and 3.3 meV lower than the band there. Near Γ they part by 2αk, with a linear coefficient α of 0.65 eV Å along [1 0 0], 0.23 along [0 1 0], and next to nothing at right angles to both. The spins mix Rashba's pattern with Dresselhaus's. Their component along any one axis makes up at most 89% of their squared length, with each direction of k weighted by its splitting squared. Rashba's pattern makes up 81% of the spins' squared length, with the same weights."]}, "run_times": {"this_calculation": ["r²SCAN single point (18 atoms, 20 k-points): 29 s on 4 vCPUs (AMD EPYC).", "r²SCAN single point (18 atoms, 81 k-points): 22 s on 16 vCPUs (AMD EPYC).", "r²SCAN single point with band energies, 2 runs (18 atoms, 40 k-points): 23 s (bands at 16 k-points) and 54 s (bands at 66 k-points) on 16 vCPUs (AMD EPYC).", "r²SCAN+SOC single point with band energies (18 atoms, 24 k-points, with a search for the band edges over many further k-points): 2.6 min on 16 vCPUs (AMD EPYC).", "Together these used 70 vCPU-minutes."]}}